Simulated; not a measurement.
{"formula": "FeAl2O4", "space_group": "Fd-3m", "property": "the elastic constants, and the bulk, shear and Young's moduli", "method": {"name": "small strains, starting from the crystal as relaxed in r²SCAN+D3", "program": "our DFT code", "run_in": "r²SCAN+D3", "as_run": ["Our DFT code strained the relaxed crystal, in r²SCAN+D3."], "in_general": "The cell is strained slightly along each independent direction, its atoms are relaxed, and the elastic constants are read from the stresses, in the ground state's own method and magnetic order. The moduli are Hill's means for a dense polycrystal at 0 K. They say how a perfect crystal gives at first, and nothing of when it yields or breaks. Our DFT code, VASP or ABINIT gives the forces and stresses, and our own scripts fit the constants to them. Outside our DFT code they also relax the atoms, and they correct VASP's stress for its cutoff."}, "notes": ["Our DFT code strained the relaxed crystal, in r²SCAN+D3."], "caution": "Some of these results are doubtful; see the notes after them.", "structure": {"origin_choice": 2, "cell": {"a": 8.11}, "sites": [["Fe", "8a", 0.125, 0.125, 0.125], ["Al", "16d", 0.5, 0.5, 0.5], ["O", "32e", 0.2651, 0.2651, 0.2651]], "relaxed_in": "r²SCAN+D3", "starting_structure": "a calculated one from the Materials Project"}, "values": {"bulk_modulus_in_GPa": 212, "shear_modulus_in_GPa": 83, "Young's_modulus_in_GPa": 221}, "notes_on_the_results": {"notes": ["Elastic constants in GPa (atoms relaxed under strains of about 1%, averaged over magnetic domains): C₁₁ = 280, C₁₂ = 178, C₄₄ = 116.", "A polycrystal, by Hill's mean: bulk modulus 212 GPa, shear modulus 83.4 GPa, Young's modulus 221 GPa, Poisson's ratio 0.33."], "on_the_method": {"caveats": ["D3's coefficients change steeply with this crystal's size, which may have given it a false cell, energy, modulus or magnetic order."]}}, "run_times": {"this_calculation": ["Our DFT code, r²SCAN+D3 relaxation in a fixed cell for the elastic constants, 5 runs (14 atoms, 400 k-points, spin-polarised): from 14 s (1 step) to 4.1 min (6 steps) on 16 vCPUs, summing to 9.1 min.", "Our DFT code, r²SCAN+D3 single point for the elastic constants (14 atoms, 400 k-points, spin-polarised): 38 s on 4 vCPUs (AMD EPYC).", "Together these used 2.5 vCPU-hours."]}}